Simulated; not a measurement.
{"film": "amorphous In₂O₃", "defect": "one H in an oxygen vacancy", "method": "Plane-wave PAW DFT in VASP 6.6.1, with the potentials In_d, Ga_d_GW, Zn, O and H, at 450 eV, in a periodic amorphous cell of about 72 metal atoms, made self-consistent at the one k-point (¼, ¼, ¼). Each run begins with a rough one in PBEsol, which in a charged cell gives a BRMIX warning, as it starts from neutral atoms. Every run is a single point at a structure that r²SCAN relaxed in our DFT code, in a cell that a learned potential had quenched. A defect's structure is a minimum from a search about one site. It needn't be the lowest there, nor its charge the stable one. The cell has one defect for about 100 O, and a uniform background cancels any charge. Its O are matched to the perfect film's by the least movement, which also names any vacant site, and a distance from the defect is from the nearest of that site and its H. r²SCAN and LAK are meta-GGAs, and HSE06 is a screened hybrid. A shift is a core electron's binding energy, as XPS sees it, less its element's mean in the perfect cell. An initial-state shift has no hole, and is that of the depth of r²SCAN's 1s level, for the metals too. A shift with the hole comes from the cost in total energy of taking an electron from one atom's O 1s, In 3d, Ga 2p or Zn 2p shell and out of the cell, while the valence electrons relax, without spin, and the atoms and the other core electrons are held. That cost less the 1s level's depth is set against its mean over eight O, or two atoms of that metal, drawn at random from the perfect cell, and the difference is added to the initial-state shift. A defect's cell is aligned with the perfect one on the levels of the half of the atoms that lie furthest from the defect. The atoms described are any hydroxyl's O, the nearest metal to any H on metal and, where electrons are trapped, the nearby metal or pair of metals whose spheres gain most s electrons in r²SCAN. Beside an H, those must also match the metals that hold the electrons in our DFT code. If that leaves no O or no metal, the most changed one is added, which is that within 4 Å whose 1s level the defect moves most, up or down. In, Ga and Zn count as bonded to O within 2.65, 2.35 and 2.5 Å, and to H within 2.45, 2.2 and 2.25, and H to O within 1.3.", "film's_making": "The film is modelled by 7 cubic, periodic and stoichiometric cells of 180 atoms, with no surface and no hydrogen of their own. A learned potential cooled each from a melt, at 30 K/ps from 1,900 to 700 K, at no pressure. Most compositions were cooled more slowly, but those like this one then tend to crystallise. 5 more of this film's cells were dropped for beginning to crystallise. r²SCAN relaxed the cells to zero pressure, though a cube keeps a shear stress of about 1 GPa, and aged them: it put a vacancy (neutral, and +2) or a proton at each O, or a hydride beside each metal atom, relaxed, undid that and relaxed again, and kept any form that was over 0.04 eV lower with no O–O or metal–metal bond. A wider search can still find lower ones. A sputtered or ALD film isn't made so, and its structure may differ.", "known_errors": "An initial-state shift can have the wrong sign beside a defect: in our first 450 or so defects, r²SCAN's hole added 0.4 to 1.0 eV at a hydroxyl, and took 0.3 to 1.0 eV from a metal with trapped electrons, 0.2 ± 0.1 from a hydride's metal and 0.1 ± 0.2 from an O beside a vacancy. Beside a charged defect that was alone, with no free carriers, the shifts would be roughly 0.2 eV higher for each positive charge and lower for each negative one, which can be 100% of them, and that isn't added. The few drawn atoms leave the zero of the shifts with a hole unsure by about 0.04 eV, or 8% of a shift of 0.5 eV. In five defects' cells, a cutoff of 600 eV or four k-points moved r²SCAN's shifts by at most 0.01 eV, or 2% of their mean size. Between gases, such shifts were within about 5% of those of PySCF with all electrons, though each metal had only two or three gases. No larger cell was tried, and no second code has repeated a film.", "lab_check": "Against hydroxyls' measured O 1s shifts in eight crystalline hydroxides and oxyhydroxides, r²SCAN's were 14% (0.16 eV) off on average, mostly too small, which passes our bar of 25%. LAK's and HSE06's were 12% off. In amorphous InGaZnO₄, ZnGa₂O₄ and ZnAl₂O₄, seven separations of O 1s from a metal's line, less the same in that metal's own oxide, were 92% (0.23 eV) off in r²SCAN, which misses that bar, though the sources themselves scatter by 0.1 to 0.3 eV. The shifts of metal–metal bonds in GaSe and InSe had the right sign and were 33% too small, but are too few for a test. No shift at a vacancy or a hydride was checked.", "series": "XPS shifts: single H atoms in oxygen vacancies in amorphous In₂O₃", "cell": {"name": "cell 4, site 143", "atoms_with_no_defect": "In72 O108", "side_Å": 13.44, "film's_density_g/cm³": 6.77}, "charge": "+1", "hydrogen_is": "H on metal", "metals_about_the_vacant_site_in_the_perfect_film": "In3", "atoms_within_4_Å_of_the_defect_or_described_below,_by_their_numbers_in_this_cell,_xyz_in_Å": "the vacant site: 0.42 0.39 -0.40; H 179: 0.00 0.00 0.00; In 29: 0.42 -1.67 0.70; In 67: -1.54 0.88 1.53; In 24: -0.31 0.89 -2.91; O 129: -0.50 -0.62 2.54; In 32: 3.06 1.01 0.29; O 85: -0.87 -1.07 -2.46; O 178: 2.54 -0.93 1.03; O 156: -2.97 0.24 0.15; O 139: -1.39 -2.64 -0.11; O 143: 1.93 1.89 1.75; O 161: -1.09 2.79 0.70; O 74: -2.05 1.75 -2.04; O 81: 2.84 2.20 -1.68; In 57: -2.73 -1.26 -1.34; O 160: 1.50 0.04 -3.51; O 119: 1.70 -3.12 -0.49; In 31: 0.85 3.56 1.35; O 83: 3.93 -0.22 -1.24; In 60: -1.29 3.54 -1.29; O 122: -0.01 3.10 -3.10; O 112: 0.57 4.35 -0.67; O 162: 1.06 -3.04 2.33", "atoms": [{"line": "O 1s of atom 160", "is": "the most changed O within 4 Å", "neighbours_(and_how_many_O_each_metal_has)": "In at 2.08 Å (5 O), In at 2.15 Å (6 O), In at 2.15 Å (6 O)", "from_the_defect_Å": 3.3, "in_the_perfect_film": "In at 2.11 Å (6 O), In at 2.13 Å (6 O), In at 2.15 Å (6 O)", "moved_from_there_Å": 0.04, "initial-state_shift_in_r²SCAN_eV": -0.29, "of_which_the_change_from_the_perfect_film_eV": 0.24, "shift_with_the_hole_eV": {"r²SCAN": -0.4, "LAK": -0.38, "HSE06": -0.42}}, {"line": "In 3d of atom 29", "is": "the nearest metal to an H on metal", "neighbours": "O at 2.21, 2.23, 2.26, 2.27 and 2.32 Å; H at 1.86 Å; nearest metal In at 3.32 Å", "from_the_defect_Å": 1.86, "in_the_perfect_film": "O at 2.19, 2.22, 2.23, 2.24, 2.25 and 2.32 Å; nearest metal In at 3.29 Å", "moved_from_there_Å": 0.12, "initial-state_shift_in_r²SCAN_eV": 0.33, "of_which_the_change_from_the_perfect_film_eV": 0.12, "shift_with_the_hole_eV": {"r²SCAN": 0.13, "LAK": 0.12, "HSE06": 0.11}}], "other_atoms_within_4_Å": {"columns": "the atom (and its neighbours), its distance from the defect in Å, its initial-state shift in r²SCAN, and the change in that from the perfect film, in eV", "rows": ["In 67 (5 O and 1 H, was 5 O) 2.34 0.08 0.01", "In 24 (5 O, was 6 O) 2.65 0.03 0.28", "O 129 (In4) 2.66 -0.13 -0.06", "In 32 (5 O, was 6 O) 2.80 0.40 0.37", "O 85 (In3) 2.82 -0.58 0.17", "O 178 (In4) 2.88 -0.02 0.17", "O 156 (In4) 2.98 0.04 -0.04", "O 139 (In4) 2.98 0.26 -0.05", "O 143 (In3) 3.03 0.28 0.23", "O 161 (In4) 3.04 0.49 0.00", "O 74 (In4) 3.25 -0.12 0.12", "O 81 (In4) 3.28 0.31 0.10", "In 57 (6 O) 3.29 -0.09 -0.01", "O 119 (In4) 3.58 -0.20 -0.03", "In 31 (5 O) 3.65 0.33 0.02", "O 83 (In4) 3.66 0.16 0.16", "In 60 (5 O) 3.69 0.13 0.07", "O 122 (In4) 3.85 0.68 0.15", "O 112 (In4) 3.98 0.45 0.10", "O 162 (In4) 3.98 0.48 0.15"]}, "initial-state_shifts_in_r²SCAN_of_the_cell's_107_O": {"mean_change_from_the_perfect_film_of_the_15_within_4_Å_eV": 0.09, "greatest_eV": {"here": 0.68, "at_the_same_sites_in_the_perfect_film": 0.6}, "number_over_+0.8_eV": {"here": 0, "at_the_same_sites_in_the_perfect_film": 0}}, "rough_addition_to_the_shifts_beside_the_defect_if_it_were_alone,_with_no_background_or_free_carriers,_as_a_point_charge_in_the_film's_calculated_static_permittivity_eV": 0.16, "mean_seconds_for_one_hole_on_16_vCPUs,_with_the_last_two_starting_from_r²SCAN's_orbitals": {"the start in PBEsol": 322, "r²SCAN": 366, "LAK": 460, "HSE06": 2004}, "run_times": ["r²SCAN ground state, with core levels and field gradients, in VASP, 2 runs (180 atoms): 721 to 762 s each on 16 vCPUs (AMD EPYC).", "single points with a core hole in r²SCAN, then LAK, then HSE06, in VASP, 2 runs (180 atoms): 2,447 to 3,863 s each on 16 vCPUs (AMD EPYC, Intel Xeon).", "LAK ground state, with core levels and field gradients, in VASP (180 atoms): 543 s on 16 vCPUs (AMD EPYC).", "HSE06 ground state, with core levels and field gradients, in VASP (180 atoms): 2,915 s on 16 vCPUs (AMD EPYC)."]}